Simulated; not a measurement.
{"series": "CH3C(C)C(CH)CH3* → CH3C(C)CCH3* + CH*, on the clean faces of conductors", "what_changes": "the face", "about": "These values are gathered from the members' own records, and the series may have further members that aren't given here. A pair of members is compared in the methods that have both. The methods disagree on it if two put it in opposite orders, each by more than any stated margin, and it's otherwise too close to tell if one is within that margin. Signs are counted likewise. A percentage is null where the mean size is within the margin. Agreement between methods doesn't show that they're right.", "quantities": [{"quantity": "the reaction's energy, in eV", "methods_and_checks": ["Plane-wave PAW DFT. rev-vdW-DF2 made the structures and vibrations, from starts that learned potentials proposed, and r²SCAN+rVV10, optB88-vdW and RPBE are single points on those structures. optB88-vdW is close kin to rev-vdW-DF2, so their agreement shows little, and RPBE has no dispersion, so it binds large fragments too weakly. A star marks what is adsorbed. Each fragment is alone in its cell on a clean face, where a film that grows is crowded and rough. Energies are electronic, with no zero-point energy unless they say so. Against 9 binding energies of H, O and small molecules on Ru, Rh and Ir, derived from measurements, the mean absolute error was 0.33 eV (29% of the mean size) in rev-vdW-DF2, 0.49 (43%) in r²SCAN+rVV10, 0.33 (29%) in optB88-vdW and 0.29 (25%) in RPBE. In rev-vdW-DF2, all of them were too strong. RPBE's error is mostly that of NH₃ and two alkanes, which it binds too weakly or not at all. In rev-vdW-DF2, 7 differences between them of over 0.2 eV (0.61 on average) were 25% off, and 100% had the right sign. So rev-vdW-DF2 missed our pass mark (0.2 eV and 25%, with differences under 50% off and 85% right in sign). Trends between faces are barely tested. No measured case had a halogen, a precursor or a large ligand, or was on Mo or a compound."], "members": [{"member": "CsCl-type RuSi(110)", "rev-vdW-DF2": 0.35, "r²SCAN+rVV10": 0.48, "optB88-vdW": 0.22, "RPBE": 0.31}, {"member": "Ru(0001)", "rev-vdW-DF2": 0.05, "r²SCAN+rVV10": -0.07, "optB88-vdW": 0.05, "RPBE": 0.14}], "agreement": {"margin": 0.05, "all methods but RPBE": {"on_each_member's_sign": {"agree": 1, "disagree": 0, "too_close_to_tell": 1}, "on_each_pair's_order": {"agree": 1, "disagree": 0}}, "all methods": {"on_each_member's_sign": {"agree": 1, "disagree": 1}, "on_each_pair's_order": {"agree": 1, "disagree": 0}}, "r²SCAN+rVV10 against rev-vdW-DF2": {"on_each_member's_sign": {"agree": 1, "disagree": 0, "too_close_to_tell": 1}, "on_each_pair's_order": {"agree": 1, "disagree": 0}, "mean_difference": 0.005, "mean_absolute_difference_as_percent_of_the_mean_size": 62.5, "mean_absolute_difference_in_changes_between_members_as_percent_of_their_mean_size": 83.3}, "optB88-vdW against rev-vdW-DF2": {"on_each_member's_sign": {"agree": 1, "disagree": 0, "too_close_to_tell": 1}, "on_each_pair's_order": {"agree": 1, "disagree": 0}, "mean_difference": -0.065, "mean_absolute_difference_as_percent_of_the_mean_size": 32.5, "mean_absolute_difference_in_changes_between_members_as_percent_of_their_mean_size": 43.3}, "RPBE against rev-vdW-DF2": {"on_each_member's_sign": {"agree": 1, "disagree": 0, "too_close_to_tell": 1}, "on_each_pair's_order": {"agree": 1, "disagree": 0}, "mean_difference": 0.025, "mean_absolute_difference_as_percent_of_the_mean_size": 32.5, "mean_absolute_difference_in_changes_between_members_as_percent_of_their_mean_size": 43.3}}}, {"quantity": "the barrier, as the rise from the reactants to the highest of them, the top and the products, in eV", "methods_and_checks": ["Plane-wave PAW DFT. rev-vdW-DF2 made the structures and vibrations, from starts that learned potentials proposed, and r²SCAN+rVV10, optB88-vdW and RPBE are single points on those structures. optB88-vdW is close kin to rev-vdW-DF2, so their agreement shows little, and RPBE has no dispersion, so it binds large fragments too weakly. A star marks what is adsorbed. Each fragment is alone in its cell on a clean face, where a film that grows is crowded and rough. Energies are electronic, with no zero-point energy unless they say so. Against 15 barriers of small molecules on Ru, Rh, Ir and NiAl, derived from measurements (three are those of functionals that match molecular beams, one of them RPBE), the mean absolute error was 0.41 eV (46% of the mean size) in rev-vdW-DF2, 0.50 (55%) in r²SCAN+rVV10, 0.35 (39%) in optB88-vdW and 0.16 (18%) in RPBE. On average rev-vdW-DF2 put the 7 from the gas 0.56 eV (77%) too low, the 5 splittings on the surface 0.29 eV (31%) too low and the 3 recombinations 0.28 eV (22%) too high. In rev-vdW-DF2, 29 differences between them of over 0.2 eV (0.87 on average) were 58% off, and 86% had the right sign. So rev-vdW-DF2 missed our pass mark (0.2 eV and 25%, with differences under 50% off and 85% right in sign). RPBE met it. Trends between faces are barely tested. No measured case had a halogen, a precursor or a large ligand, or was on Mo or a silicide."], "members": [{"member": "CsCl-type RuSi(110)", "rev-vdW-DF2": 1.33, "r²SCAN+rVV10": 1.52, "optB88-vdW": 1.3, "RPBE": 1.24}, {"member": "Ru(0001)", "rev-vdW-DF2": 0.79, "r²SCAN+rVV10": 0.83, "optB88-vdW": 0.81, "RPBE": 0.83}], "agreement": {"margin": 0.05, "all methods but RPBE": {"on_each_member's_sign": {"agree": 2, "disagree": 0}, "on_each_pair's_order": {"agree": 1, "disagree": 0}}, "all methods": {"on_each_member's_sign": {"agree": 2, "disagree": 0}, "on_each_pair's_order": {"agree": 1, "disagree": 0}}, "r²SCAN+rVV10 against rev-vdW-DF2": {"on_each_member's_sign": {"agree": 2, "disagree": 0}, "on_each_pair's_order": {"agree": 1, "disagree": 0}, "mean_difference": 0.115, "mean_absolute_difference_as_percent_of_the_mean_size": 10.8, "mean_absolute_difference_in_changes_between_members_as_percent_of_their_mean_size": 27.8}, "optB88-vdW against rev-vdW-DF2": {"on_each_member's_sign": {"agree": 2, "disagree": 0}, "on_each_pair's_order": {"agree": 1, "disagree": 0}, "mean_difference": -0.005, "mean_absolute_difference_as_percent_of_the_mean_size": 2.4, "mean_absolute_difference_in_changes_between_members_as_percent_of_their_mean_size": 9.3}, "RPBE against rev-vdW-DF2": {"on_each_member's_sign": {"agree": 2, "disagree": 0}, "on_each_pair's_order": {"agree": 1, "disagree": 0}, "mean_difference": -0.025, "mean_absolute_difference_as_percent_of_the_mean_size": 6.1, "mean_absolute_difference_in_changes_between_members_as_percent_of_their_mean_size": 24.1}}}]}